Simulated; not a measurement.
{"formula": "Na4SnSe4", "space_group": "P-42_1c", "property": "lattice thermal conductivity", "of": {"temperature_K": 600}, "method": {"name": "the phonons' Boltzmann equation with three-phonon, four-phonon and isotope scattering, and wave-like tunnelling between branches, on forces from r²SCAN+rVV10", "program": "The DFT code, phono3py 4.13 and FourPhonon 1.3, with our own scripts for the force constants", "known_error": "In our tests near 300 K, some in PBEsol, crystals that were too anharmonic for this method or had imaginary modes came out at 0.3 to 4 times the measured value."}, "notes": ["The crystal is taken as perfectly ordered, and any mixing of its elements on one kind of site, as in a solid solution, would usually lower the conductivity, and greatly if their masses differ widely.", "Wavevectors q are in the reciprocal axes of the conventional cell.", "The values leave out spin–orbit coupling.", "The remaining notes are on the crystal's structure and ground state.", "The gap in r²SCAN+rVV10 is typically 20 to 30% too narrow, by our tests."], "caution": "Some of these results are doubtful; see the notes after them.", "values": {"conductivity_W_per_m_K": null}, "structure": {"cell": {"a": 8.089, "c": 7.264}, "sites": [["Na", "8e", 0.0917, 0.3042, 0.4713], ["Sn", "2a", 0, 0, 0], ["Se", "8e", 0.0983, 0.7565, 0.8083]], "relaxed_in": "r²SCAN+rVV10", "starting_structure": "a calculated one from the Materials Project"}, "ground_state": {"method": "r²SCAN+rVV10", "program": "dft", "energy_above_hull_meV_per_atom": 0, "magnetic_order": "none"}, "notes_on_the_results": {"notes": ["The conductivity isn't settled, since in displacements as large as thermal motion's at 600 K the cubic forces are 33.5% of the harmonic ones, and we trust force constants of the lattice at rest only up to 30%. The fitted force constants give no imaginary phonon.", "Its phonons' widths are on average 10.2% of their frequencies, where we trust this perturbation theory only up to 8%. Without four-phonon scattering, whose calculated rates are unsure once they are so high, the mean width would be 6.6%. The solution itself came to 0.52 W/(m K), as a mean over directions. That and the figures below may be far off, and count as no values. In our tests, crystals that were too anharmonic mostly came out at 0.4 to 0.9 times their measured conductivities, but CuI at 4 times. The force constants were fitted to the forces in 78 randomly displaced supercells, with Born charges found by perturbation theory with r²SCAN.", "By direction, the solution came to 0.52 W/(m K) in the plane of a and b, and 0.51 along c.", "The heat capacity is 1.55 MJ/(m³ K). In displacements as large as classical thermal motion's, the cubic forces are 34% of the harmonic ones. The strongest bonds set that figure, which says little of a loosely held atom. Over all the modes, most of which carry little heat, the phonons' widths are on average 10.2% of their frequencies, and would be 6.6% without four-phonon scattering. Four-phonon collisions make 17% of the scattering of those that carry the heat.", "Half of the heat is carried by phonons below 27 cm⁻¹, and nine tenths below 89, in a spectrum that reaches 253 and whose widest gap runs from 215 to 228. Half is carried by free paths of over 4.9 nm, in modes that hold 1.0% of the heat capacity. Half is carried by phonons that are faster than 1.7 km/s, and half by those that live longer than 2.6 ps. These medians follow whichever modes still carry the heat, so more scattering can raise them.", "By frequency, in steps of 20 cm⁻¹ from zero, the shares of the heat are 32, 35, 13, 7, 6, 2 and 1%, with 4% above 140. By branch, counted from the lowest at each wavevector, the first 6 carry 23, 28, 19, 3, 4 and 2%, and the other 48 together 20%.", "These are the 8 modes with the largest shares of the heat on this mesh of 441 wavevectors, each with its number of equivalent wavevectors, its frequency, speed and lifetime, and their joint share: branch 2 at q = (1/7, 0, 0), ×4, 10 cm⁻¹, 1.8 km/s, 40 ps, 6.0%; branch 3 at q = (0, 0, 1/9), ×2, 19 cm⁻¹, 3.7 km/s, 17 ps, 4.7%; branch 2 at q = (1/7, 0, 1/9), ×8, 16 cm⁻¹, 2.0 km/s, 11 ps, 3.2%; branch 3 at q = (1/7, 0, 1/9), ×8, 24 cm⁻¹, 2.8 km/s, 5.2 ps, 3.2%; branch 1 at q = (1/7, 0, 1/9), ×8, 12 cm⁻¹, 1.6 km/s, 16 ps, 3.0%; branch 3 at q = (1/7, 0, 0), ×4, 19 cm⁻¹, 3.2 km/s, 5.8 ps, 2.8%; branch 2 at q = (1/7, 1/7, 1/9), ×8, 18 cm⁻¹, 1.9 km/s, 9.0 ps, 2.4%; branch 1 at q = (1/7, 0, 0), ×4, 7 cm⁻¹, 1.5 km/s, 17 ps, 1.8%. The modes nearest Γ also stand for the longer waves that the mesh misses, so their shares, and those of the lowest frequencies, depend on the mesh. The four-phonon rates are sampled at random, so the lifetime and share of a mode that is scattered mostly that way can be far off.", "It would be 13% higher without four-phonon scattering, the same with one isotope of each element, and the same by relaxation times, which treat every collision as resisting the flow. Tunnelling between modes gives 39% of it, or 0.20 W/(m K), which is left out of the shares of the heat above. Our own correction for the longest sound waves, which phono3py's mesh samples poorly, gives 8% of the conductivity. In grains of 100 nm, whose walls scatter every phonon, it is 0.48 W/(m K), or 92% as much. That includes 0.20 W/(m K) of tunnelling, which was calculated again with the walls' scattering added to the modes' widths. Of the heat in those grains, tunnelling aside, half is carried below 30 cm⁻¹ and nine tenths below 93, and the lowest three branches carry 67%. With tunnelling, the conductivity within such a grain is 0.49 W/(m K) along a, 0.49 along b and 0.48 along c. Tunnelling isn't calculated again for the mean values without four-phonon scattering and with one isotope of each element, but is held at 0.20 W/(m K).", "By the fitted force constants, the lowest optical mode at Γ is 42 cm⁻¹, moving the atoms mostly perpendicular to c, with 63% of its kinetic energy on Se and 27% on Sn; and the lowest mode of the waves that double the cell, at Z, is 10 cm⁻¹, moving the atoms mostly perpendicular to c, with 58% of its kinetic energy on Se, 24% on Sn and 18% on Na. Under 40 cm⁻¹ the fit can be off by tens of cm⁻¹, and can hide a weak instability. A mode can be low because its atoms are heavy, so these shares needn't show which atom is held most loosely.", "At 600 K its phonons are strongly damped. Heat then also shifts their frequencies, which is left out, and can change the value by a third or more.", "In its harmonic spectrum, by frozen waves, a mode at Γ or on the zone's boundary is too soft, beside the calculation's noise, to be sure of its frequency or that it's real."]}, "run_times": {"this_property": ["Drawing of randomly displaced supercells: 1 s on 4 vCPUs (AMD EPYC).", "r²SCAN+rVV10 single point, 82 runs: from 8 s (72 atoms, 3 k-points) to 43 s (90 atoms, 2×2×2 k-mesh) on 16 vCPUs (AMD EPYC), summing to 28 min.", "r²SCAN DFPT permittivity and Born charges with their ground state (18 atoms, 36 k-points, further k-points of its own for the field's response): 35 s on 16 vCPUs (AMD EPYC).", "phono3py and FourPhonon, phonon Boltzmann transport with three-phonon scattering and randomly sampled four-phonon processes, after a fit of force constants to given forces (18 atoms, 441 three-phonon q-points): 5.4 min on 16 vCPUs (AMD EPYC).", "Together these used 9.1 vCPU-hours."]}}